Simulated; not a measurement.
{"formula": "CaHfIr2Al", "space_group": "I-4m2", "property": "optical response and colour of a metal", "method": {"name": "r²SCAN", "program": "dft", "known_error": "In our tests on 21 metals, its reflectance near 633 nm missed the measured one by 4 percentage points in the median, but by 19 to 28 in copper, TiN and AuAl₂, and in an earlier test by 38 in VN."}, "notes": ["The spectrum is that of independent particles, without local fields or spin–orbit coupling. The free electrons' damping isn't calculated, but taken as 0.1 eV. The transitions between bands are smeared by 0.1 eV, and their lifetimes, which would smooth peaks and dips, are left out.", "A reflectance is a flat surface's at normal incidence, and the colour is that of its mirror reflection in daylight. They and ε are means over polarisations. The film is free-standing and has that mean ε, and the sunlight is AM1.5G. The sphere is far smaller than the wavelength, and a value for a range is a mean over photon energy. The dip is the lowest clear local minimum from 390 to 750 nm, and its place is only rough.", "The lowest plasmon is taken as the first energy at which ε₁ rises through zero with an ε₂ under 2, or under 5 if that zero is sharp. The strongest peak of energy loss can lie far higher. Over 8 eV ε₁ often grazes zero, so the plasmon can be many eV wide, and another zero could have counted. Its energy hasn't been tested against measurement."], "structure": {"cell": {"a": 4.192, "c": 11.362}, "sites": [["Ca", "2a", 0, 0, 0], ["Hf", "2c", 0, 0.5, 0.25], ["Ir", "4e", 0, 0, 0.3872], ["Al", "2d", 0, 0.5, 0.75]], "relaxed_in": "r²SCAN", "starting_structure": "a calculated one from the Alexandria database"}, "values": {"unscreened_plasma_energy_of_free_electrons_eV": 3.73, "least_unscreened_plasma_energy_over_polarisations_eV": 3.53, "polarisation_of_plasmon_and_onset": "along c", "lowest_plasmon_eV": 15.35, "interband_onset_eV": null, "reflectance_percent": {"450 nm": 47, "550 nm": 43, "633 nm": 48, "650 nm": 49}, "permittivity_at_633_nm": {"ε1": 2.2, "ε2": 17}, "dip_in_reflectance": {"wavelength_nm": 560, "reflectance_percent": 43}, "interband_ε2": {"0.5 eV": 41, "0.75 eV": 31, "1 eV": 24, "1.25 eV": 22, "1.5 eV": 16, "2 eV": 16, "3 eV": 13, "5 eV": 7.9}, "colour_CIELAB": {"L*": 73, "a*": 4, "b*": -3, "C*": 5}, "sunlight_absorbed_by_an_opaque_piece_percent": 48, "daylight_through_a_10_nm_film_percent": 30, "width_of_hyperbolic_range_eV": 0.0, "absorption_of_a_small_sphere_in_water_um2_per_um3": {"400 to 700 nm": 15, "700 to 1350 nm": 7.0}, "mean_interband_ε2_from_800_to_2500_nm": 26}, "ground_state": {"method": "r²SCAN", "program": "dft", "energy_above_hull_meV_per_atom": 31, "magnetic_order": "none"}, "notes_on_the_results": {"notes": ["The free electrons' plasma energy is 3.73 eV (3.5 across c and 4.1 along c). The plasmon is given for light polarised along c, where the crystal conducts best. That polarisation's ε₁ first rises through zero at 1.13 eV, but with an ε₂ of 21 that is too damped to count as a plasmon. The lowest zero that is sharp, or has little loss, is the plasmon at 15.35 eV.", "Up to 8 eV, the mean ε₂ of the transitions between bands has a local peak of 18 at 2.8 eV. For light polarised along c, the ε₂ of the transitions between bands is already over 1 at 0.3 eV, the lowest energy that is looked at, so no onset is given. A clear window, in which it stays under 1 just above the plasmon, is looked for only where the plasmon lies under 5 eV.", "At 633 nm, depending on the polarisation, it reflects 46% across c and 53% along c, a contrast of 7 points.", "The absorption of a small sphere of it in water has no strong, clear peak between 0.5 and 5 eV, but rises to 57 μm² per μm³ by 5 eV. The sphere's plasmon needs ε₁ near −3.5 and a small ε₂.", "From 2.82 eV to 4.52 eV, ε₁ is negative for one polarisation and positive for another, and that is the widest of several such stretches. But to count as hyperbolic it has to be larger in size than ε₂ in both, and no such range is 0.05 eV wide. Within that stretch it comes nearest at 3.20 eV, where ε is 3.6 + 10i across c and −4.8 + 13i along c."]}, "run_times": {"this_property": ["r²SCAN single point with independent-particle optics (5 atoms, 576 k-points, 88 bands, k·p interpolation between the k-points): 40 s on 4 vCPUs (AMD EPYC)."]}}